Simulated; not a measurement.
{"formula": "RuIr5B4", "space_group": "C2/m", "property": "optical response and colour of a metal", "method": {"name": "r²SCAN", "program": "dft", "known_error": "In our tests on 21 metals, its reflectance near 633 nm missed the measured one by 4 percentage points in the median, but by 19 to 28 in copper, TiN and AuAl₂, and in an earlier test by 38 in VN."}, "notes": ["The spectrum is that of independent particles, without local fields or spin–orbit coupling. The free electrons' damping isn't calculated, but taken as 0.1 eV. The transitions between bands are smeared by 0.1 eV, and their lifetimes, which would smooth peaks and dips, are left out.", "A reflectance is a flat surface's at normal incidence, and the colour is that of its mirror reflection in daylight. They and ε are means over polarisations. The film is free-standing and has that mean ε, and the sunlight is AM1.5G. The sphere is far smaller than the wavelength, and a value for a range is a mean over photon energy.", "The lowest plasmon is taken as the first energy at which ε₁ rises through zero with an ε₂ under 2, or under 5 if that zero is sharp."], "structure": {"cell": {"a": 15.477, "b": 2.806, "c": 5.741, "beta": 111.49}, "sites": [["Ru", "2a", 0, 0, 0], ["Ir", "2c", 0, 0, 0.5], ["Ir", "4i", 0.3291, 0, 0.3274], ["Ir", "4i", 0.3296, 0, 0.8331], ["B", "4i", 0.123, 0, 0.3713], ["B", "4i", 0.4342, 0, 0.1827]], "relaxed_in": "r²SCAN", "starting_structure": "a calculated one from the Alexandria database"}, "values": {"unscreened_plasma_energy_of_free_electrons_eV": 6.87, "least_unscreened_plasma_energy_over_polarisations_eV": 6.13, "polarisation_of_plasmon_and_onset": "in the direction in which the crystal conducts best", "lowest_plasmon_eV": null, "interband_onset_eV": null, "reflectance_percent": {"450 nm": 46, "550 nm": 51, "633 nm": 54, "650 nm": 54}, "permittivity_at_633_nm": {"ε1": -3.2, "ε2": 15}, "interband_ε2": {"0.5 eV": 50, "0.75 eV": 26, "1 eV": 17, "1.25 eV": 15, "1.5 eV": 17, "2 eV": 14, "3 eV": 14, "5 eV": 11}, "plasmonic_quality_−ε1/ε2_at_633_nm": 0.21, "colour_CIELAB": {"L*": 77, "a*": 1, "b*": 6, "C*": 6}, "sunlight_absorbed_by_an_opaque_piece_percent": 37, "daylight_through_a_10_nm_film_percent": 30, "width_of_hyperbolic_range_eV": 0.0, "absorption_of_a_small_sphere_in_water_um2_per_um3": {"400 to 700 nm": 16, "700 to 1350 nm": 6.4}, "mean_interband_ε2_from_800_to_2500_nm": 22}, "ground_state": {"method": "r²SCAN", "program": "dft", "energy_above_hull_meV_per_atom": 0, "magnetic_order": "none"}, "notes_on_the_results": {"notes": ["The free electrons' plasma energy is 6.87 eV (7.6 along b, 6.7 along c and 6.1 perpendicular to the bc plane). The plasmon is given for light polarised in the direction in which the crystal conducts best. That polarisation's ε₁ first rises through zero at 2.94 eV, but with an ε₂ of 12 that is too damped to count as a plasmon. That polarisation has no plasmon up to 24 eV.", "For light polarised in the direction in which the crystal conducts best, the ε₂ of the transitions between bands is already over 1 at 0.3 eV, the lowest energy that is looked at, so no onset is given.", "At 633 nm, by axis, ε is −9.2 + 21i along b, −7.5 + 15i perpendicular to the bc plane and 7.0 + 10i along c. Depending on the polarisation, the reflectance runs from 37 to 64%, a contrast of 27 points.", "The absorption of a small sphere of it in water has no strong, clear peak between 0.5 and 5 eV, but rises to 43 μm² per μm³ by 5 eV. The sphere's plasmon needs ε₁ near −3.5 and a small ε₂.", "From 4.94 eV to 6.64 eV, ε₁ is negative for one polarisation and positive for another, and that is the widest of several such stretches. But to count as hyperbolic it has to be larger in size than ε₂ in both, and no such range is 0.05 eV wide. Within that stretch it comes nearest at 5.69 eV, where ε is −2.1 + 10i at 6° from c and 2.0 + 9.5i along b."]}, "run_times": {"this_property": ["r²SCAN single point with independent-particle optics (10 atoms, 512 k-points, 69 empty bands): 91 min on 4 vCPUs (AMD EPYC)."]}}